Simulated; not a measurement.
{"formula": "PbMoCl6", "space_group": "C2/c", "property": "refractive index and optical absorption", "method": {"name": "r²SCAN+U+rVV10 by independent particles, moved to HSE06's gap, without excitons, local fields, phonons or spin–orbit coupling", "program": "dft", "known_error": "We have no test on magnets, and in our tests on 54 other crystals with direct gaps over 1.2 eV, it missed the refractive index measured below the gap by 3% on average."}, "notes": ["In a magnet one shift for all transitions is crude, and those within an ion's own shell, which colour many such crystals, are missing. With Pb, spin–orbit coupling could lower the edge by anything from almost nothing to about 1.2 eV, and no value from this spectrum is corrected for that. If p, d or f levels of Pb form a band edge, spin–orbit coupling mixes them, which can brighten a weak or forbidden transition, though not one that parity forbids, and can shrink the spread between polarisations.", "Spin–orbit coupling, which is left out, may change the gap and this spectrum.", "The onsets share the error of HSE06's gap. In our one test on a magnet of a 4d or 5d metal HSE06's gap was about 2 eV wider than the measured one, and in 44 magnetic insulators of 3d metals it missed by 0.7 eV on average.", "Coordinates of k are in the reciprocal axes of the conventional cell.", "The remaining notes are on the crystal's structure and ground state.", "r²SCAN+U+rVV10 can choose the wrong magnetic order, or give one to a crystal that really has none."], "caution": "Some of these results are doubtful; see the notes after them.", "values": {"refractive_index_at_long_wavelengths": 2.21, "electronic_permittivity": 4.88, "refractive_index_at_589_nm": 2.4, "refractive_index_at_589_nm_by_polarisation": {"along b": 2.17, "at 33° from a": 2.41, "at 35° from c": 2.6}, "birefringence_at_long_wavelengths": 0.174, "birefringence_at_589_nm": 0.429, "abbe_number": null, "onset_of_direct_absorption_at_1_per_μm_eV": 1.61, "onset_above_band_gap_eV": 0.07, "onset_of_direct_absorption_at_10_per_μm_eV": 2.43, "direct_absorption_at_589_nm_per_μm": 0.28, "efficiency_of_an_ideal_solar_cell_0.5_μm_thick_by_direct_absorption_percent": 21.0}, "structure": {"cell": {"a": 9.847, "b": 8.295, "c": 10.033, "beta": 88.84}, "sites": [["Pb", "4e", 0, 0.0242, 0.25], ["Mo", "4c", 0.25, 0.25, 0], ["Cl", "8f", 0.0351, 0.3276, 0.0877], ["Cl", "8f", 0.1719, 0.2824, 0.7787], ["Cl", "8f", 0.1767, 0.0301, 0.5016]], "relaxed_in": "r²SCAN+U+rVV10 (U = 2.7 eV on Mo)", "starting_structure": "a calculated one from the Alexandria database"}, "ground_state": {"method": "r²SCAN+U+rVV10", "program": "dft", "energy_above_hull_meV_per_atom": 1, "magnetic_order": "antiferromagnetic"}, "notes_on_the_results": {"notes": ["Every transition is moved up by 0.30 eV, which makes the least direct gap 1.56 eV, as in HSE06. The band gap in HSE06 is 1.54 eV, and without phonons nothing is absorbed between the two.", "The transition across r²SCAN+U+rVV10's least direct gap, at a point near k = (0.95, 0.17, −0.1), is weak: its Kane energy 2|p|²/m is 0.01 eV, as a mean over polarisations. No transition at that point up to 3.0 eV higher has a mean Kane energy of 1 eV.", "Some polarisation reaches 1 per μm at 1.58 eV, but from 1.96 to 2.25 eV none does, and only at 2.44 eV do they all. The first polarisation lies perpendicular to the bc plane and the last along b, 90° apart. In between, the strongest absorption falls back to 0.06 per μm, at 2.20 eV.", "Up to 9 eV, the mean ε₂, smoothed by 0.1 eV, has peaks of 0.35 at 1.7 eV, 2.7 at 2.7 eV, 2.0 at 3.9 eV and 7.1 at 6.5 eV.", "Light of 589 nm lies above the direct gap, so the index there is the real part of a complex one, which we haven't tested and which can change fast with the wavelength. The mean index rises by 0.2680 from 656 to 486 nm, for an Abbe number of 5.2, which doesn't count, since the crystal absorbs at or near those wavelengths.", "Sunlight (AM1.5G) offers 27.7 mA/cm² above the band gap of 1.54 eV, of which a film 500 nm thick on a mirror, with no reflection at its front, absorbs 18.5. With only the radiative loss of a perfect absorber with that gap, a film's efficiency would be 21.0%.", "A weaker band lies below the main absorption, and the onset at 1 per μm may be either's.", "The remaining notes are on the crystal's structure and ground state.", "The crystal's relaxation moved far from the starting structure.", "The gap in r²SCAN+U+rVV10 may be too narrow, but a U on Mo or W can also open a gap in a crystal that is really a metal."]}, "run_times": {"this_property": ["HSE06 single point with band energies, 2 runs (16 atoms, 18 k-points, spin-polarised): 86 s (bands at 5 k-points) and 99 s (bands at 7 k-points) on 16 vCPUs (Intel Xeon).", "PBEsol+U single point, 2 runs (16 atoms, 9 k-points, spin-polarised): 9 to 12 s each on 4 vCPUs (Intel Xeon).", "PBEsol+U search for the lowest filling of the orbitals (16 atoms, 9 k-points, spin-polarised, light settings): 65 s on 4 vCPUs (Intel Xeon).", "r²SCAN+U+rVV10 single point with independent-particle optics (16 atoms, 100 k-points, 50-point k-mesh for the optics, 155 bands, k·p interpolation between the k-points, spin-polarised): 98 s on 16 vCPUs (Intel Xeon).", "r²SCAN+U+rVV10 single point with independent-particle optics (16 atoms, 100 k-points, 1 k-point for the optics, 35 empty bands, spin-polarised): 2.0 min on 16 vCPUs (Intel Xeon).", "Together these used 1.9 vCPU-hours."]}}